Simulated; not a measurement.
{"formula": "CeNiSi", "space_group": "I4_1md", "property": "plasma frequency and Fermi velocity", "method": {"name": "r²SCAN", "program": "The DFT code and BoltzTraP2 26.3.1", "known_error": "In our tests on 28 metals, its plasma frequencies missed the measured ones by 13% in the median and were mostly too high, most of all in the magnets Fe and FeSn, at 1.7 and 2.6 times the measured."}, "notes": ["BoltzTraP2 interpolated the bands from 525 irreducible k-points. The sums over the Fermi surface are at 300 K, without spin–orbit coupling. The plasma frequency is Drude's, unscreened. All electrons are taken to have one mean free path λ, which isn't calculated. Correlations that make electrons heavier are left out.", "These are the figures of the magnetic order that is given, and can change much with that order.", "Where Ce's 4f states lie at the Fermi level, their correlation can make the real velocity and plasma frequency far lower.", "The remaining notes are on the crystal's structure and ground state.", "r²SCAN leaves the 4f electron of trivalent Ce at the Fermi level, which can make an insulator a metal. A partly filled 4f shell has several states in r²SCAN, and a calculation can end in one that is up to 0.1 eV per atom above the lowest.", "r²SCAN can give a metal moments that are too large, or that the real one lacks, and can choose the wrong order."], "structure": {"cell": {"a": 4.038, "c": 13.893}, "sites": [["Ce", "4a", 0, 0, 0], ["Ni", "4a", 0, 0, 0.4121], ["Si", "4a", 0, 0, 0.5808]], "relaxed_in": "r²SCAN", "starting_structure": "a calculated one from the Materials Project"}, "values": {"plasma_frequency_eV": 1.96, "rms_fermi_velocity_1e5_m_per_s": 1.51, "resistivity_times_mean_free_path_1e-16_ohm_m2": 23.1, "lowest_plasma_frequency_eV": 1.37, "highest_plasma_frequency_eV": 2.19, "resistivity_times_mean_free_path_along_best_axis_1e-16_ohm_m2": 18.5, "resistivity_times_mean_free_path_along_worst_axis_1e-16_ohm_m2": 45.7, "spin_polarisation_of_current_percent": -36}, "ground_state": {"method": "r²SCAN", "program": "dft", "energy_above_hull_meV_per_atom": 4, "magnetic_order": "ferromagnetic"}, "notes_on_the_results": {"notes": ["The plasma frequency is 2.19 eV in the ab plane and 1.37 along c, with a root mean square of 1.96.", "The resistivity times λ is 18.5 × 10⁻¹⁶ Ω m² in the ab plane and 45.7 along c, with a harmonic mean of 23.1.", "The mean plasma frequency is 1.11 eV for the majority spin and 1.61 eV for the minority spin, which add in squares. In these sums the two spins have 0.81 and 0.41 states per eV and atom, with root-mean-square velocities of 1.05 and 2.15 × 10⁵ m/s. With one relaxation time, the current's spin polarisation is 36%, in favour of the minority spin."]}, "run_times": {"this_property": ["r²SCAN single point with band energies, 5 runs (6 atoms, 784 k-points, spin-polarised): from 40 s (bands at 87 k-points) to 80 s (bands at 525 k-points) on 16 vCPUs (AMD EPYC), summing to 5.0 min.", "BoltzTraP2, band interpolation and Boltzmann transport, 3 runs (6 atoms, 18 bands): from 7 s (87 irreducible k-points) to 9 s (525 irreducible k-points) on 4 vCPUs (AMD EPYC), summing to 24 s.", "Together these used 81 vCPU-minutes."]}}